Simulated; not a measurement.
{"formula": "Mn2CoGe", "space_group": "P4/mmm", "property": "optical response and colour of a metal", "method": {"name": "r²SCAN", "program": "dft", "known_error": "In our tests on 21 metals, its reflectance near 633 nm missed the measured one by 4 percentage points in the median, but by 19 to 28 in copper, TiN and AuAl₂, and in an earlier test by 38 in VN."}, "notes": ["The spectrum is that of independent particles, without local fields or spin–orbit coupling. The free electrons' damping isn't calculated, but taken as 0.1 eV. The transitions between bands are smeared by 0.1 eV, and their lifetimes, which would smooth peaks and dips, are left out.", "A reflectance is a flat surface's at normal incidence, and the colour is that of its mirror reflection in daylight. They and ε are means over polarisations. The film is free-standing and has that mean ε, and the sunlight is AM1.5G. The sphere is far smaller than the wavelength, and a value for a range is a mean over photon energy.", "These are the figures of the magnetic order that is given, and can change much with that order. The plasma energy and colour can be far off if the moments are false.", "The lowest plasmon is taken as the first energy at which ε₁ rises through zero with an ε₂ under 2, or under 5 if that zero is sharp. The strongest peak of energy loss can lie far higher. Over 8 eV ε₁ often grazes zero, so the plasmon can be many eV wide, and another zero could have counted. Its energy hasn't been tested against measurement.", "The remaining notes are on the crystal's structure and ground state.", "r²SCAN puts the magnetic metals Cr, Fe and Co too low in energy beside many of their compounds, so one that has been made can seem unstable, most of all where that element is among its competing phases.", "r²SCAN can give a metal moments that are too large, or that the real one lacks, and can choose the wrong order.", "r²SCAN's large moments on Mn made several metals' volumes over 5% too large in our tests."], "caution": "The crystal's structure or ground state is in some doubt; see the notes after the results.", "structure": {"cell": {"a": 4.032, "c": 3.28}, "sites": [["Mn", "2e", 0, 0.5, 0.5], ["Co", "1a", 0, 0, 0], ["Ge", "1c", 0.5, 0.5, 0]], "relaxed_in": "r²SCAN", "starting_structure": "a calculated one from the Alexandria database"}, "values": {"unscreened_plasma_energy_of_free_electrons_eV": 5.04, "least_unscreened_plasma_energy_over_polarisations_eV": 4.81, "polarisation_of_plasmon_and_onset": "along c", "lowest_plasmon_eV": 17.67, "interband_onset_eV": null, "reflectance_percent": {"450 nm": 48, "550 nm": 48, "633 nm": 51, "650 nm": 52}, "permittivity_at_633_nm": {"ε1": 0.45, "ε2": 16}, "interband_ε2": {"0.5 eV": 27, "0.75 eV": 23, "1 eV": 25, "1.25 eV": 23, "1.5 eV": 21, "2 eV": 16, "3 eV": 14, "5 eV": 9.1}, "colour_CIELAB": {"L*": 75, "a*": 2, "b*": 1, "C*": 2}, "sunlight_absorbed_by_an_opaque_piece_percent": 44, "daylight_through_a_10_nm_film_percent": 28, "width_of_hyperbolic_range_eV": 0.0, "absorption_of_a_small_sphere_in_water_um2_per_um3": {"400 to 700 nm": 15, "700 to 1350 nm": 6.2}, "mean_interband_ε2_from_800_to_2500_nm": 24}, "ground_state": {"method": "r²SCAN", "program": "dft", "energy_above_hull_meV_per_atom": 43, "magnetic_order": "ferromagnetic"}, "notes_on_the_results": {"notes": ["The free electrons' plasma energy is 5.04 eV (4.8 across c and 5.5 along c). The plasmon is given for light polarised along c, where the crystal conducts best. That polarisation's ε₁ first rises through zero at 2.64 eV, but with an ε₂ of 13 that is too damped to count as a plasmon. The lowest zero that is sharp, or has little loss, is the plasmon at 17.67 eV.", "For light polarised along c, the ε₂ of the transitions between bands is already over 1 at 0.3 eV, the lowest energy that is looked at, so no onset is given. A clear window, in which it stays under 1 just above the plasmon, is looked for only where the plasmon lies under 5 eV.", "At 633 nm, by axis, ε is 2.8 + 17i across c and −4.2 + 16i along c. Depending on the polarisation, it reflects 48% across c and 56% along c, a contrast of 8 points.", "The absorption of a small sphere of it in water has no strong, clear peak between 0.5 and 5 eV, but rises to 54 μm² per μm³ by 5 eV. The sphere's plasmon needs ε₁ near −3.5 and a small ε₂.", "From 1.29 eV to 2.63 eV, ε₁ is negative for one polarisation and positive for another, and that is the widest of several such stretches. But to count as hyperbolic it has to be larger in size than ε₂ in both, and no such range is 0.05 eV wide. Within that stretch it comes nearest at 2.04 eV, where ε is 3.4 + 16i across c and −3.1 + 15i along c.", "The remaining notes are on the crystal's structure and ground state.", "The crystal's relaxation moved far from the starting structure."]}, "run_times": {"this_property": ["r²SCAN single point with independent-particle optics (4 atoms, 3,920 k-points, 1,960-point k-mesh for the optics, 70 bands, k·p interpolation between the k-points, spin-polarised): 2.3 min on 4 vCPUs (AMD EPYC)."]}}